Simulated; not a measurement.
{"title": "HI splitting its H–I bond, from starts over Al and NH, on AlN(10-10), with one F on each top Al and one H on each top N", "sort": "an etchant's dissociation", "process": "chemical etching, by neutral molecules or atoms in a vacuum, with no ions, light or solvent", "equation": "*NH + HI(g) → I (on 1 Al) + *NH–H", "notation": "A star marks an atom that is bound to the rest of the solid, a dot a dangling bond, and (g) one molecule or atom in the gas.", "surface": "AlN(10-10), with one F on each top Al and one H on each top N.", "molecules": ["HI, hydrogen iodide"], "series": [{"series": "A molecule parts over two of the surface's atoms (the proton's relay: none; the surface: AlN(10-10), with one F on each top Al and one H on each top N; the atoms to which its halves are drawn: Al and NH)", "what_changes": "the etchant", "here": "HI"}, {"series": "A molecule parts over two of the surface's atoms (the etchant: HI; the proton's relay: none; the atoms to which its halves are drawn: a cation and NH)", "what_changes": "the surface and its site", "here": "AlN(10-10), with one F on each top Al and one H on each top N; Al and NH"}], "method": {"slab": "The slab was cut from the bulk crystal, with 4 bilayers and the same ending on its back. That and the lowest 2 bilayers are held. The best arrangements from annealing with the learned potential PET-MAD-S were at most 0.01 eV lower in DFT. For this record DFT relaxed all but the 60 held atoms of the slab's 120 (Al₄₈N₄₈H₁₂F₁₂), in a periodic cell of 10.56 by 9.95 Å at 118° (0.93 nm²) that is 27.5 Å high. The cell's sides and the held atoms' places were set beforehand, with our DFT code, another plane-wave PAW code.", "dft": "Plane-wave PAW DFT in VASP 6.6.1, with a cutoff of 500 eV, the Γ point alone, Gaussian smearing of 0.01 eV and a dipole correction. Each gas is one molecule in a box, at the same cutoff. The PAW datasets are VASP's Al, F_GW_new, H_GW, I and N_GW_new, whose projectors are applied in real space on slabs. Structures were converged on r²SCAN+rVV10's own forces, to 0.03 eV/Å unless a doubt says otherwise, by our optimiser, in which a learned potential only chooses the next point. A few later relaxations took BFGS steps instead. Each energy is then a single point from a fresh start, with its total moment held at a whole number. Where a closed shell on a slab had orbitals that polarise easily, or a narrow gap, a start with opposed moments was tried too, and a triplet if that won, if the gap was narrow or, in r²SCAN+rVV10, if one atom had filled and empty levels close together. A molecule with a small gap was tried at other total moments. Other methods began from r²SCAN+rVV10's moments, and on a slab kept an open shell's total. The lowest state is given, and that search can miss a lower one. The values in HSE06-D3(BJ), rev-vdW-DF2 and RPBE are such single points on r²SCAN+rVV10's structures, and not those methods' own minima or saddles. RPBE has no dispersion term, so can put a state that dispersion binds, as it does a large adsorbed molecule, far too high. Short launches in RPBE start each run, seed its spins, and print the charges of r²SCAN+rVV10's orbitals, which they then hold still. Their energies and forces, of which VASP can warn, aren't used. HSE06's exact exchange is on VASP's coarser grid (PRECFOCK = Fast), which by an estimate puts about 1% of such cases off by 0.02 to 0.05 eV, or over 10% of a small value.", "search": "Paths were searched with the potential PET-MAD (PET-MAD-S 1.6, learned from r²SCAN without spin), with D3(BJ) added. From 6 choices of reacting atoms it relaxed 100 poses with the bonds half made, tried to climb from 6 of them to saddles, and drove the bonds from 10 other starts, and found 15 paths, repeats included. The choices were of these sorts: over two bonded atoms; over two atoms that aren't bonded. 8 of the lowest paths were then tried in DFT. The record gives one that runs downhill from the gas if there is one, and otherwise the lowest, preferring those without side reactions. Each saddle has a negative curvature in DFT, and was followed down on both sides. A lower path, or another reaction altogether, may exist. Any barrier between the gas and the path's start wasn't searched for in DFT. Beside those counts, a second search from 26 new starts, with another learned potential, offered DFT two further paths. The path that is given came from it.", "zero_point_terms": "They are harmonic, from the vibrations of 10 atoms at and around the reacting bonds, with all the others held. DFT's are from central differences of 0.03 Å, which soften the turning of an X–H, so that a free H₂'s or HF's reads up to about 200i cm⁻¹. "}, "known_errors": ["This sort of step hasn't been checked against measurements. Where 17 saddles from the same search were set against experiments, mostly for small molecules on silicon and metals, r²SCAN+rVV10's energy from the gas was off by 0.38 eV on average (70% of their mean size), and too low in 16. These checks, and any counts of repeated searches, are from calculations in our DFT code, another code. The quickest 26 of 28 steps that were searched afresh in both codes had the same sort of outcome, though in one a search found only a part of the path. Their r²SCAN+rVV10 barriers and other energies differed by a mean 0.018 eV (under 2%), and by at most 0.05 eV but for two reaction energies (0.13 and 0.28 eV), whose searches probably found different products. The other 2 weren't compared.", "In a random 44 steps with a whole barrier, a harder search from another seed moved that by a mean 0.04 eV (3%), and lowered no highest saddle by over 0.05 eV, but in two it found only a barrier 0.3 or 0.5 eV (5 or 48%) higher. Of eight with a partial or stray path, it lowered one by 1.05 eV (75% of those barriers' mean). Of 11 with no barrier, it gave a saddle in one. ", "Energies are electronic ones, extrapolated to no smearing, with no zero-point, thermal or entropy terms and no spin–orbit coupling. They hold for this slab and coverage, and the slab's size wasn't varied for this case."], "reacting_bonds": {"mechanism_searched": "The molecule's I is drawn towards Al, but may end elsewhere. Its H goes to NH.", "site_and_mechanism": "over two bonded atoms", "bonds_to_form": ["N91–H122"], "bonds_to_break": ["I121–H122"], "pairs_that_the_search_drew_together": ["Al85–I121"]}, "outcome": "One saddle was found on the path. The lowest product found is another form of I (on 1 Al) + *NH–H.", "values": [{"quantity": "barrier", "definition": "The energy of the saddle less that of the path's start.", "eV": {"r²SCAN+rVV10": 2.44, "HSE06-D3(BJ)": 2.42, "rev-vdW-DF2": 2.39, "RPBE": 2.69}, "agreement": "The slab's 3 methods with dispersion span 0.05 eV, or 2% of r²SCAN+rVV10's value.", "zero_point_term_to_add_eV": {"r²SCAN+rVV10": 0.01}}, {"quantity": "saddle's energy from the gas", "definition": "The energy of the saddle less that of the reactants apart. It's negative where the saddle lies below the gas's level.", "eV": {"r²SCAN+rVV10": 2.01, "HSE06-D3(BJ)": 1.91, "rev-vdW-DF2": 2.01, "RPBE": 2.75}, "agreement": "The slab's 3 methods with dispersion agree on the sign, and span 0.10 eV, or 5% of r²SCAN+rVV10's value. RPBE, without dispersion, has the same sign as r²SCAN+rVV10.", "zero_point_term_to_add_eV": {"r²SCAN+rVV10": 0.04}}, {"quantity": "reverse barrier", "definition": "The energy of the saddle less that of the path's end.", "eV": {"r²SCAN+rVV10": 0.17, "HSE06-D3(BJ)": 0.23, "rev-vdW-DF2": 0.14, "RPBE": 0.14}, "agreement": "The slab's 3 methods with dispersion span 0.09 eV, or 53% of r²SCAN+rVV10's value.", "zero_point_term_to_add_eV": {"r²SCAN+rVV10": -0.1}}, {"quantity": "largest rise", "definition": "Each method's own largest rise from one state to a later one, between the reactants and the products, among the states that it calculated. In r²SCAN+rVV10 it's from the path's start to the saddle.", "eV": {"r²SCAN+rVV10": 2.44, "HSE06-D3(BJ)": 2.42, "rev-vdW-DF2": 2.39, "RPBE": 2.75}, "agreement": "The slab's 3 methods with dispersion span 0.05 eV, or 2% of r²SCAN+rVV10's value.", "zero_point_term_to_add_eV": {"r²SCAN+rVV10": 0.01}}, {"quantity": "adsorption energy", "definition": "The energy of the path's start less that of the reactants apart. It's negative where the gas binds, before it reacts. Only places near the reacting sites were searched.", "eV": {"r²SCAN+rVV10": -0.42, "HSE06-D3(BJ)": -0.51, "rev-vdW-DF2": -0.38, "RPBE": 0.06}, "agreement": "The slab's 3 methods with dispersion agree on the sign, and span 0.13 eV, or 31% of r²SCAN+rVV10's value. RPBE, without dispersion, has the opposite sign to r²SCAN+rVV10.", "zero_point_term_to_add_eV": {"r²SCAN+rVV10": 0.03}}, {"quantity": "reaction energy", "definition": "The energy of the path's end less that of the reactants apart. It's negative where the step releases energy. The product is the minimum in which this path ends, and may not be the lowest.", "eV": {"r²SCAN+rVV10": 1.85, "HSE06-D3(BJ)": 1.67, "rev-vdW-DF2": 1.87, "RPBE": 2.62}, "agreement": "The slab's 3 methods with dispersion agree on the sign, and span 0.20 eV, or 11% of r²SCAN+rVV10's value. RPBE, without dispersion, has the same sign as r²SCAN+rVV10.", "zero_point_term_to_add_eV": {"r²SCAN+rVV10": 0.15}}, {"quantity": "reaction energy to the lowest product found", "definition": "The energy of the same bond's splitting, to the lowest product found, which was built from another halogen's product of this step, and relaxed by DFT. No path to that product was calculated. This case's series take this value. In it Al87 is bonded to N93, N81, N83 and I121; N91 is bonded to H103, H122, Al85 and Al74; I121 is bonded to Al87; H122 is bonded to N91. The lowest product also has Al74–F99 and Al76–F99 formed, and Al76–N91 and Al87–F99 parted, which its energy includes.", "eV": {"r²SCAN+rVV10": 1.01, "HSE06-D3(BJ)": 0.91, "rev-vdW-DF2": 1.12, "RPBE": 1.96}, "agreement": "The slab's 3 methods with dispersion agree on the sign, and span 0.21 eV, or 21% of r²SCAN+rVV10's value. RPBE, without dispersion, has the same sign as r²SCAN+rVV10."}], "rate_constants": {"about": "log₁₀ of rates in s⁻¹ over one saddle at one site, by harmonic transition-state theory. Each takes its method's energies, and r²SCAN+rVV10's quantum vibrations of the atoms that the zero-point terms cover, with those under 50 cm⁻¹ raised to that. The spread is that of the methods with dispersion. It isn't the whole error, since tunnelling, other paths, anharmonic motion and the other atoms' entropy are left out. None is given where a barrier is too low for the theory, or from a molecule that the method binds by under 3kT. They haven't been checked against measurements, and aren't rates of growth or etching.", "tables": [{"of": "From the gas over the saddle. It's for a free site and an ideal gas at 1 Torr, and holds while adsorbed molecules mostly desorb again. None is given where they would mostly fill the site.", "rates": [{"celsius": 25, "log10_per_second": {"r²SCAN+rVV10": -32.8, "HSE06-D3(BJ)": -31.0, "rev-vdW-DF2": -32.8, "RPBE": -45.3}, "spread_in_decades": 1.8}, {"celsius": 250, "log10_per_second": {"r²SCAN+rVV10": -17.9, "HSE06-D3(BJ)": -16.9, "rev-vdW-DF2": -17.8, "RPBE": -25.0}, "spread_in_decades": 1.0}, {"celsius": 600, "log10_per_second": {"r²SCAN+rVV10": -9.8, "HSE06-D3(BJ)": -9.2, "rev-vdW-DF2": -9.8, "RPBE": -14.1}, "spread_in_decades": 0.6}]}, {"of": "From the path's start over the saddle. The molecule can desorb instead, so this doesn't rank gases by how readily they react.", "rates": [{"celsius": 25, "log10_per_second": {"r²SCAN+rVV10": -29.6, "HSE06-D3(BJ)": -29.3, "rev-vdW-DF2": -28.9, "RPBE": null}, "spread_in_decades": 0.7}, {"celsius": 250, "log10_per_second": {"r²SCAN+rVV10": -12.0, "HSE06-D3(BJ)": -11.8, "rev-vdW-DF2": -11.6, "RPBE": null}, "spread_in_decades": 0.4}, {"celsius": 600, "log10_per_second": {"r²SCAN+rVV10": -2.6, "HSE06-D3(BJ)": -2.5, "rev-vdW-DF2": -2.4, "RPBE": null}, "spread_in_decades": 0.2}]}, {"of": "Backwards from the path's end over the saddle.", "rates": [{"celsius": 25, "log10_per_second": {"r²SCAN+rVV10": 11.4, "HSE06-D3(BJ)": 10.2, "rev-vdW-DF2": 11.8, "RPBE": null}, "spread_in_decades": 1.6}, {"celsius": 250, "log10_per_second": {"r²SCAN+rVV10": 11.9, "HSE06-D3(BJ)": 11.3, "rev-vdW-DF2": null, "RPBE": null}}, {"celsius": 600, "log10_per_second": {"r²SCAN+rVV10": 12.2, "HSE06-D3(BJ)": 11.9, "rev-vdW-DF2": null, "RPBE": null}}]}]}, "states": {"about": "All of these are r²SCAN+rVV10's, unless a key names another method. An atom's number is its place in the cell, and a bonded neighbour is any atom within about 1.3 times the sum of the covalent radii, which at a saddle can be a mere contact. Energies count from the surface before the step, with any arriving gas far away. An imaginary wavenumber is from DFT's curvature along a direction that the optimiser's model gave, so its size is roughly a lower limit. Stiff vibrations are the harmonic ones above 1300 cm⁻¹, of the atoms around the reacting bonds alone. A slab's gap and edges are those of the whole thin slab at its k-points, surface states and underside included, so they aren't the material's own. Where a molecule has no bound empty level, its LUMO is a state of its box. The dipole is the whole cell's, and is positive where its positive end is on top. Bader's charges are from VASP's smooth valence density, in basins that critic2 found, and in tests lay up to 0.23 e from those of our DFT code (about 6% of Si's, and 10% of H's). ", "in_order": [{"state": "the surface before the step", "is": "a minimum", "stiff_vibrations_per_cm": [3359], "bonded_neighbours_Å": {"Al85": "F97 1.66, N79 1.89, N81 1.89, N91 1.89", "N91": "H103 1.03, Al76 1.88, Al74 1.88, Al85 1.89"}, "bader_charges_e": {"Al85": 2.44, "N91": -2.08}, "gap_eV": {"r²SCAN+rVV10": 5.27, "HSE06-D3(BJ)": 6.05}, "band_edges_from_the_vacuum_eV": {"r²SCAN+rVV10": {"highest_filled": -8.55, "lowest_empty": -3.28}, "HSE06-D3(BJ)": {"highest_filled": -9.18, "lowest_empty": -3.14}}, "dipole_e_Å": 0.0}, {"state": "the arriving gas", "is": "a molecule of HI", "lengths_Å": {"I121–H122": 1.61}, "stiff_vibrations_per_cm": [2345], "bonded_neighbours_Å": {"I121": "H122 1.61", "H122": "I121 1.61"}, "bader_charges_e": {"I121": 0.04, "H122": -0.04}, "homo_lumo_gap_eV": {"r²SCAN+rVV10": 5.61, "HSE06-D3(BJ)": 6.2}}, {"state": "the path's start", "is": "a minimum", "energy_eV": -0.42, "lengths_Å": {"N91–H122": 4.11, "I121–H122": 1.62, "Al85–I121": 4.28}, "stiff_vibrations_per_cm": [2327, 3307], "bonded_neighbours_Å": {"Al85": "F97 1.67, N81 1.89, N79 1.89, N91 1.89", "N91": "H103 1.03, Al76 1.88, Al74 1.88, Al85 1.89", "I121": "H122 1.62", "H122": "I121 1.62"}, "bader_charges_e": {"Al85": 2.44, "N91": -2.09, "I121": 0.07, "H122": 0.0, "sum over the atoms from the gas": 0.07}, "gap_eV": {"r²SCAN+rVV10": 4.36, "HSE06-D3(BJ)": 4.99}, "dipole_e_Å": 0.12}, {"state": "the saddle", "is": "a saddle", "energy_eV": 2.01, "lengths_Å": {"N91–H122": 1.14, "I121–H122": 2.05, "Al85–I121": 2.9}, "angles_deg": {"I121–H122–N91": 172}, "stiff_vibrations_per_cm": [1416, 1894, 2923], "bonded_neighbours_Å": {"Al85": "F97 1.70, N79 1.92, N81 1.92, N91 2.35, I121 2.90", "N91": "H103 1.06, H122 1.14, Al76 1.91, Al74 1.92, Al85 2.35", "I121": "H122 2.05, Al85 2.90", "H122": "N91 1.14, I121 2.05"}, "bader_charges_e": {"Al85": 2.42, "N91": -1.91, "I121": -0.52, "H122": 0.34, "sum over the atoms from the gas": -0.18}, "gap_eV": {"r²SCAN+rVV10": 3.75, "HSE06-D3(BJ)": 4.37}, "dipole_e_Å": -0.14, "other_bonds_since_the_reactants": "Al85–N91 parted"}, {"state": "the path's end", "is": "a minimum", "energy_eV": 1.85, "lengths_Å": {"N91–H122": 1.03, "I121–H122": 2.28, "Al85–I121": 2.64}, "stiff_vibrations_per_cm": [1631, 3053, 3126], "bonded_neighbours_Å": {"Al85": "F97 1.73, N81 1.93, N79 1.96, I121 2.64", "N91": "H122 1.03, H103 1.04, Al76 1.87, Al74 1.89", "I121": "Al85 2.64", "H122": "N91 1.03"}, "bader_charges_e": {"Al85": 2.38, "N91": -1.81, "I121": -0.61, "H122": 0.38, "sum over the atoms from the gas": -0.24}, "gap_eV": {"r²SCAN+rVV10": 3.96, "HSE06-D3(BJ)": 4.6}, "dipole_e_Å": -0.08, "other_bonds_since_the_reactants": "Al85–N91 parted"}]}, "structures": {"about": "Positions in Å of the reacting groups and the atoms that hold them, with the vacuum along +z. The minima and saddles are r²SCAN+rVV10's. The slab is periodic in its plane, so two bonded atoms may be printed a cell apart.", "the path's start": "Al74 -4.69 8.79 15.63; Al76 -1.96 10.25 15.63; N79 -3.24 6.06 15.60; N81 -0.50 7.52 15.61; Al85 -2.13 7.29 16.52; N91 -3.02 8.96 16.47; F97 -1.84 6.74 18.07; H103 -3.20 9.24 17.45; I121 -4.47 8.36 19.94; H122 -3.66 6.97 20.01", "the saddle": "Al74 -4.74 8.78 15.61; Al76 -1.91 10.26 15.59; N79 -3.20 6.08 15.73; N81 -0.53 7.55 15.64; Al85 -1.98 7.08 16.81; N91 -3.11 9.13 16.56; F97 -0.95 6.46 18.00; H103 -3.35 9.88 17.26; I121 -3.48 7.50 19.26; H122 -3.18 8.48 17.48", "the path's end": "Al74 -4.75 8.80 15.61; Al76 -1.93 10.31 15.59; N79 -3.17 6.04 15.74; N81 -0.52 7.52 15.68; Al85 -1.80 6.79 16.93; N91 -3.20 9.31 16.54; F97 -0.54 6.31 18.01; H103 -3.51 9.92 17.33; I121 -3.05 7.44 19.16; H122 -2.88 8.56 17.18"}, "run_times": ["search for the step's paths with the learned potential PET-MAD and D3(BJ) (122 atoms): 2,167 s on 16 vCPUs (AMD EPYC).", "starts for a second search with the learned potential PET-MAD and D3(BJ) (122 atoms): 257 s on 8 vCPUs (AMD EPYC).", "searches for saddles and their ends with a learned potential, and not DFT (122 atoms): 59 s on one shared H100.", "single points on a second search's paths with the learned potential PET-MAD and D3(BJ) (122 atoms): 38 s on 4 vCPUs (Intel Xeon).", "r²SCAN+rVV10 relaxation in VASP, with the learned potential PET-MAD choosing the steps, 5 runs (120 to 122 atoms): 208 to 480 s each on 32 vCPUs (AMD EPYC, Intel Xeon).", "r²SCAN+rVV10 single point in VASP, after a rough start in RPBE, 9 runs (120 to 122 atoms): 176 to 631 s each on 32 vCPUs (AMD EPYC, Intel Xeon).", "r²SCAN+rVV10 relaxation of a molecule in VASP, with the learned potential PET-MAD choosing the steps (2 atoms): 52 s on 8 vCPUs (AMD EPYC).", "r²SCAN+rVV10 single point of a molecule in VASP, after a rough start in RPBE (2 atoms): 125 s on 8 vCPUs (AMD EPYC).", "r²SCAN+rVV10 search for saddles and their ends in VASP, with the learned potential PET-MAD choosing the steps (122 atoms): 5,858 s on 32 vCPUs (Intel Xeon).", "r²SCAN+rVV10 relaxation in VASP, by BFGS steps (122 atoms): 677 s on 32 vCPUs (AMD EPYC).", "rev-vdW-DF2 single point in VASP, after a rough start in RPBE, 5 runs (120 to 122 atoms): 114 to 338 s each on 16 vCPUs (AMD EPYC).", "RPBE single point in VASP, after a rough start in RPBE, 5 runs (120 to 122 atoms): 99 to 217 s each on 16 vCPUs (AMD EPYC).", "HSE06-D3(BJ) single point in VASP, after a rough start in RPBE, 5 runs (120 to 122 atoms): 221 to 441 s each on 32 vCPUs (AMD EPYC).", "rev-vdW-DF2 single point of a molecule in VASP, after a rough start in RPBE (2 atoms): 33 s on 8 vCPUs (AMD EPYC).", "RPBE single point of a molecule in VASP, after a rough start in RPBE (2 atoms): 17 s on 8 vCPUs (AMD EPYC).", "HSE06-D3(BJ) single point of a molecule in VASP, after a rough start in RPBE (2 atoms): 26 s on 8 vCPUs (AMD EPYC).", "r²SCAN+rVV10 force constants by finite differences in VASP, 4 runs (120 to 122 atoms): 3,028 to 4,327 s each on 32 vCPUs (AMD EPYC, Intel Xeon).", "r²SCAN+rVV10 force constants by finite differences in VASP (2 atoms): 300 s on 8 vCPUs (AMD EPYC)."]}